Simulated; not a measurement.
{"formula": "KLiInCl5", "space_group": "C2/c", "property": "orbital make-up of the electronic states", "method": {"name": "r²SCAN+rVV10, with Löwdin's projections of the states", "program": "our DFT code", "known_error": "In our tests on 61 crystals, our DFT code and VASP agreed within 0.05 eV on a centre and 1 point on a share nine times in ten, but another choice of orbitals often changes a share by 10 to 60% of itself, and typically moves a centre by 0.1 eV, or by 0.3 for an early metal's d and 0.7 for a metal's p."}, "notes": ["Our DFT code projects the states on free atoms' orbitals, made orthogonal by Löwdin's method, and our own script averages over energy, so counts and shares are approximate.", "A shell's centre is the mean energy of the middle 80% of its filled states, over all its element's atoms, and its marks are the means around their 10% and 90% points. Its count includes its share of the bonds, so a formally empty shell has one too.", "Energies are from the valence-band top, and states are counted down to −17 eV. A shell may have gaps between its marks, so its centre is a mean and needn't be a level. Weight in a distant band can pull a mark far out, and the centre too.", "The shares of the highest filled and the lowest empty state are means over any states that are degenerate with them. Those within 0.3 eV can differ, since a flatter band nearby can outweigh that state.", "The rest of the states lies in shells that aren't named, such as most elements' outer s, or in no orbital, as between the atoms. Most metals' empty p shells aren't projected on, so their neighbours' counts and shares take in part of that weight.", "These states are calculated without spin–orbit coupling, which would split In 5p.", "The remaining notes are on the crystal's structure and ground state.", "The gap of a halide in r²SCAN+rVV10 is typically 25 to 35% too narrow, by our tests."], "values": {"filled_shells": {"K 3p": {"electrons_per_atom": 6.0, "centre_eV": -10.95, "lower_mark_eV": -11.0, "upper_mark_eV": -10.9}, "In 5s": {"electrons_per_atom": 0.8, "centre_eV": -5.91, "lower_mark_eV": -14.0, "upper_mark_eV": -3.7}, "In 5p": {"electrons_per_atom": 1.4, "centre_eV": null, "lower_mark_eV": null, "upper_mark_eV": -1.9}, "Cl 3p": {"electrons_per_atom": 5.6, "centre_eV": -1.08, "lower_mark_eV": -2.9, "upper_mark_eV": -0.3}}, "shares_within_0.3_eV_of_the_valence_band_top_percent": {"Cl 3p": 99, "the rest": 1}, "shares_within_0.3_eV_of_the_conduction_band_bottom_percent": {"In 5s": 48, "Cl 3p": 31, "In 5p": 1, "the rest": 20}, "shares_of_the_highest_filled_state_percent": {"Cl 3p": 99, "the rest": 1}, "shares_of_the_lowest_empty_state_percent": {"In 5s": 46, "Cl 3p": 27, "the rest": 28}}, "structure": {"cell": {"a": 8.283, "b": 11.524, "c": 9.377, "beta": 110.86}, "sites": [["K", "4e", 0, 0.3549, 0.25], ["Li", "4e", 0, 0.6889, 0.25], ["In", "4a", 0, 0, 0], ["Cl", "4e", 0, 0.086, 0.25], ["Cl", "8f", 0.1136, 0.1955, 0.6062], ["Cl", "8f", 0.1942, 0.4319, 0.9457]], "relaxed_in": "r²SCAN+rVV10", "starting_structure": "a calculated one from the Alexandria database"}, "ground_state": {"method": "r²SCAN+rVV10", "program": "our DFT code", "energy_above_hull_meV_per_atom": 24, "magnetic_order": "none"}, "notes_on_the_results": {"notes": ["Part of In 5p lies far down, among the s bands, which pull its lower mark down to −13.8 eV, and can pull its centre too, which comes out at −6.78 eV, so neither is given as a value.", "The highest energy at which K 3p holds most of the states is −10.88 eV, and the next band begins 5.85 eV above that."]}, "run_times": {"this_property": ["Our DFT code, r²SCAN+rVV10 single point with density of states (16 atoms, 48 k-points, 567-point k-mesh for the density of states): 39 s on 16 vCPUs (Intel Xeon)."]}}